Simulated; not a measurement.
{"step": "Rh(CH2CHCH2)(CO)2* → Rh(CH2CHCH)(CO)2* + H*", "covered_by": "Al*, 16 in the cell, or 15.8 a nm²", "face": "RhAl(110)", "about": "Part of a network of reactions for the thermal atomic layer deposition of RhAl on itself. The slab was cut from the crystal at rev-vdW-DF2's lattice (a = 2.990 Å), and is 6.4 Å thick, with its lowest 50% of atoms held and Al and Rh outermost. In rev-vdW-DF2 it had the lowest surface energy of 8 endings of 5 low-index faces that aren't polar, each in its smallest cell, at chemical potentials midway between those of the film's equilibria with its two neighbouring solids. In rev-vdW-DF2's tests of this slab with Cl, CO and an adatom, a finer k-mesh than the energies' moved an energy of adsorption by up to 0.04 eV (2.3%), a wider cell (where the site was the same) by 0.009 eV (0.5%), and more held layers by 0.06 eV (3.7%), where the percentages are of those energies' mean size.", "method": "Plane-wave PAW DFT in our DFT code. rev-vdW-DF2 made the structures and vibrations, from starts that learned potentials proposed, and r²SCAN+rVV10, optB88-vdW and RPBE are single points on those structures. optB88-vdW is close kin to rev-vdW-DF2, so their agreement shows little. RPBE has no dispersion, so it binds large fragments too weakly, to the slab and to each other. A star marks what is adsorbed. Energies are electronic, with no zero-point energy unless they say so. PET-MAD ran with D3 dispersion. The slab is Al32Rh32, with its lowest 32 atoms held, in a cell of 1.01 nm² by 27.5 Å, with a dipole correction. Its k-mesh is 2×2 shifted for structures and 3×3 for energies, which are extrapolated from a Gaussian smearing of 0.2 eV. Each energy had a search for lower electronic states. rev-vdW-DF2's also tested for a magnet, and the other methods have spin only where it found one. In a bond or a structure the slab's atoms are marked (s) and the layer's (l), and z is from the slab's highest atom under the layer alone. Atoms count as bonded within 1.22 times the sum of their covalent radii plus 0.1 Å, and hollows of different stacking aren't told apart. Wavenumbers are with the slab held still, so by the reduced mass the stretch of a bond to one of its atoms is too low, by up to about half where that atom is much the lighter. The layer is held still too, so the stretch of a heavy atom's bond to one of its light atoms can be several times too low. The layer serves as the surface. Its atoms stay near their places in the lowest arrangement found in which all touch the slab, and none of the slab's moves by over about 1.8 Å. Each energy is taken against that layer alone. Whatever the equation names is added to the whole layer. Whether such a layer would form, or last at a process's temperature, isn't tested here. Each reactant and product is at its lowest found, in a cell of its own with the whole layer.", "the_layer_alone_in_rev-vdW-DF2": {"copies_by_their_bonds": {"Al to 1 Al and 1 Rh": 4, "Al to 1 Al and 2 Rh": 4, "Al to 2 Al and 1 Rh": 4, "Al to 2 Al": 2, "Al to 2 Al and 2 Rh": 2}, "contacts_of_bonding_length_between_copies": {"Al–Al": 48}}, "search": "The learned potential PET-MAD began 18 scans and 40 guesses with the bonds half made, and refined the lowest. DFT tried 2 of its lowest paths, and a lower one may exist. Moves between sites are taken to be faster than the step.", "known_errors": ["Against 15 barriers of small molecules on Ru, Rh, Ir and NiAl, derived from measurements (three are those of functionals that match molecular beams, one of them RPBE), the mean absolute error was 0.41 eV (46% of the mean size) in rev-vdW-DF2, 0.50 (55%) in r²SCAN+rVV10, 0.35 (39%) in optB88-vdW and 0.16 (18%) in RPBE. On average rev-vdW-DF2 put the 7 from the gas 0.56 eV (77%) too low, the 5 splittings on the surface 0.29 eV (31%) too low and the 3 recombinations 0.28 eV (22%) too high. In rev-vdW-DF2, 29 differences between them of over 0.2 eV (0.87 on average) were 58% off, and 86% had the right sign. So rev-vdW-DF2 missed our pass mark (0.2 eV and 25%, with differences under 50% off and 85% right in sign). RPBE met it. Trends between faces are barely tested. No measured case had a halogen, a precursor or a large ligand, or was on Mo or a silicide.", "In all 26 whole reactions that were checked against tabulated enthalpies (of metal halides, carbonyls and RuO₄), all four methods put the way from the gaseous precursor to the film too far uphill, by a mean 1.6 to 1.9 eV a molecule (47% to 57% of the mean size). Their spread doesn't show this error, and how it's shared among the steps is unknown.", "That check is of clean faces. Among spectators only two values were checked, water's binding among O on Ru and CO's barrier to burning among O on Rh (with 0.44 of a layer, against the measured 0.5), and the mean absolute error was 0.18 eV (20% of the mean size) in rev-vdW-DF2, 0.33 (37%) in r²SCAN+rVV10, 0.18 (21%) in optB88-vdW and 0.27 (30%) in RPBE. These are too few for a pass.", "A lower arrangement may exist. A fragment that is no step's reactant has seldom had such a start.", "Of 161 random states and tops on covered faces, a search twice as long from another seed found one lower by over 0.1 eV for 29 (18%), by 1.12 eV at most, and only a higher one for 25. It found one for 1 of the 2 that had none.", "In 14 random cases with no spin in the narrower cells, VASP's r²SCAN+rVV10 gave the saddles' heights over their two ends within 0.008 eV of this program's on average (1.0% of their mean size), and 0.04 eV at worst."], "outcome": "The top is a saddle that was converged on DFT's forces, with a negative curvature along its mode. DFT relaxations from its two sides gave the structures before and after it. Those could stop at 0.05 eV/Å, so either may be a shelf and no true minimum.", "top_above_the_reactants_eV": {"covered": {"rev-vdW-DF2": 1.83, "r²SCAN+rVV10": 1.68, "optB88-vdW": 1.99, "RPBE": 1.94, "range": "0.31 eV, 17% of their mean size (0.31 eV without RPBE)"}, "clean": {"rev-vdW-DF2": 1.09, "r²SCAN+rVV10": 1.1, "optB88-vdW": 1.19, "RPBE": 1.35}}, "top_above_the_free_molecule_eV": {"covered": {"rev-vdW-DF2": -0.19, "r²SCAN+rVV10": -0.22, "optB88-vdW": -0.28, "RPBE": 1.46, "range": "1.74 eV, 324% of their mean size (0.09 eV without RPBE)", "signs": "differ, but only by RPBE's"}, "clean": {"rev-vdW-DF2": -1.87, "r²SCAN+rVV10": -2.23, "optB88-vdW": -1.7, "RPBE": -0.12}}, "rise_of_the_top_from_the_clean_face_eV": {"rev-vdW-DF2": 1.68, "r²SCAN+rVV10": 2.0, "optB88-vdW": 1.43, "RPBE": 1.59, "range": "0.57 eV, 34% of their mean size (0.57 eV without RPBE)", "signs": "agree"}, "rates": {"about": "By transition-state theory, at kT/h over the highest in free energy of the top and the two sides, with no tunnelling, diffusion or count of equivalent paths. Where two fragments meet, a constant is per site, and is to be multiplied by both coverages. The adsorbate's atoms vibrate harmonically on a rigid slab, with imaginary modes and those under 50 cm⁻¹ raised to that, which understates the entropy of what is loosely bound. They leave out the layer's own vibrations and the entropy of its arrangements. The products apart have no energy here, so no rise to them is counted.", "°C": [200, 300, 400], "forward": {"rev-vdW-DF2_zero_point_change_to_the_top_eV": -0.16, "rev-vdW-DF2_prefactor_over_the_top_at_300_°C_per_s": "6.5e+12", "log10_rate_constant_per_s": {"rev-vdW-DF2": [-5.1, -1.9, 0.3], "r²SCAN+rVV10": [-3.5, -0.6, 1.4], "optB88-vdW": [-6.8, -3.3, -0.9], "RPBE": [-6.3, -2.9, -0.5], "range": [3.3, 2.7, 2.3], "range_without_RPBE": [3.3, 2.7, 2.3]}}, "from_the_gas": {"about": "Of an ideal gas that is trapped at every collision, and then either leaves or takes this step, on 15 sites a nm².", "collisions_per_site_and_s_at_10_Pa": [5700.0, 5200.0, 4800.0], "log10_chance_per_collision": {"rev-vdW-DF2": [-2.7, -3.2, -3.5], "r²SCAN+rVV10": [-2.4, -3.0, -3.3], "optB88-vdW": [-1.8, -2.5, -2.9], "RPBE": [-20.4, -17.8, -16.0], "range": [18.6, 15.3, 13.1], "range_without_RPBE": [0.9, 0.7, 0.6]}}}, "in_rev-vdW-DF2": {"apart": {"Rh(CH2CHCH2)(CO)2*": "Rh to 4 Al; C to 1 Al; C to 3 Al; O to 1 Al", "H*": "H to 1 Al"}, "along_the_path": {"before": {"eV_against_the_top_on_the_structures_mesh": -1.69, "parting_C7–H9_Å": 1.11, "bonded": "Rh to 4 Al; C to 1 Al; C to 2 Al; O to 1 Al"}, "top": {"eV_against_the_top_on_the_structures_mesh": 0.0, "parting_C7–H9_Å": 1.72, "bonded": "Rh to 4 Al; C to 2 Al (×2); H to 1 Al; O to 1 Al"}, "after": {"eV_against_the_top_on_the_structures_mesh": -0.86, "parting_C7–H9_Å": 3.15, "bonded": "Rh to 4 Al; C to 2 Al (×2); H to 2 Al; O to 1 Al"}}, "at_the_top": {"bonds_to_the_slab_Å": {"Rh1–Al(l)": [2.55, 2.6, 2.75, 2.88], "C7–Al(l)": [2.16, 2.17], "H9–Al(l)": [1.68], "C10–Al(l)": [2.04, 2.28], "O11–Al(l)": [1.9]}, "own_bonds_Å": {"Rh1–C2": 2.29, "Rh1–C5": 2.24, "C2–C5": 1.4, "C5–C7": 1.45, "Rh1–C10": 1.98, "C10–O11": 1.28, "Rh1–C12": 1.91, "C12–O13": 1.15}, "bader_charge_e": "not given, as its basins were doubtful", "work_function_eV": {"the_layer_alone": 4.21, "with_it": 4.09}, "wavenumbers_cm-1": "852i 48 62 79 109 117 140 147 191 244 284 312 319 341 397 400 425 431 466 552 575 609 741 879 901 933 944 1073 1157 1214 1311 1377 1466 1520 1983 2892 3021 3048 3135", "structure_Å": "Rh1 0.00 0.00 4.15; C2 0.16 1.49 5.89; H3 -0.45 1.06 6.68; H4 1.18 1.76 6.15; C5 -0.44 2.11 4.78; H6 0.15 2.88 4.27; C7 -1.80 1.89 4.30; H8 -2.49 1.40 5.00; H9 -2.55 3.43 4.51; C10 1.57 -1.19 3.98; O11 2.12 -2.04 4.77; C12 -0.95 -1.16 5.34; O13 -1.51 -1.87 6.05; Al(l) -0.79 -1.70 2.43; Al(l) 1.71 -0.80 1.98; Al(l) -1.70 0.86 2.38; Al(l) 0.88 1.80 2.28; Al(l) -2.51 3.31 2.83; Al(l) 2.82 -2.94 3.25"}}, "notes": ["Rh(CH2CHCH2)(CO)2* is bound differently on the clean face (Rh to 1 Al and 2 Rh; C to 1 Rh (×2)), so the two faces' values are of unlike states."], "doubts": ["Some of these results are doubtful; see the notes after them."], "notes_on_the_results": {"doubts": ["Rh(CH2CHCH2)(CO)2* moves distant atoms of the slab or the layer by up to 0.9 Å, so its energy may include a change of the face itself.", "H* moves an atom of the slab or the layer by 0.92 Å, so it doesn't simply lie on the face as that was cut.", "The top moves an atom of the slab or the layer by 1.31 Å, so it doesn't simply lie on the face as that was cut."]}, "run_times": ["a search for a fragment's layers with the learned potential PET-MAD (84 atoms): 952 s on 16 vCPUs (AMD EPYC).", "anneals by molecular dynamics, and relaxations with a learned potential, and not DFT (80 atoms): 127 s on one shared H100.", "relaxations with a learned potential, and not DFT (80 atoms): 1 s on one shared H100.", "rev-vdW-DF2 relaxation of a slab in our DFT code, 3 runs (80 atoms): 39 to 105 s each on 16 vCPUs (AMD EPYC, Intel Xeon).", "rev-vdW-DF2 single point on a slab in our DFT code, with a search for lower electronic states, 4 runs (80 to 93 atoms): 32 to 377 s each on 16 vCPUs (AMD EPYC, Intel Xeon).", "a search for a fragment's poses with the learned potential PET-MAD (93 atoms): 1,551 s on 16 vCPUs (AMD EPYC).", "a search for a step's saddles with the learned potential PET-MAD (93 atoms): 1,605 s on 16 vCPUs (AMD EPYC).", "rev-vdW-DF2 search for a saddle and its ends in our DFT code, with the learned potential PET-MAD choosing the steps (93 atoms): 2,095 s on 16 vCPUs (Intel Xeon).", "r²SCAN+rVV10 single point on a slab in our DFT code, with a search for lower electronic states, 2 runs (80 to 93 atoms): 115 to 458 s each on 16 vCPUs (AMD EPYC, Intel Xeon).", "optB88-vdW single point on a slab in our DFT code, with a search for lower electronic states, 2 runs (80 to 93 atoms): 44 to 104 s each on 16 vCPUs (AMD EPYC, Intel Xeon).", "RPBE single point on a slab in our DFT code, with a search for lower electronic states, 2 runs (80 to 93 atoms): 36 to 55 s each on 16 vCPUs (AMD EPYC, Intel Xeon).", "rev-vdW-DF2 force constants of an adsorbate by finite differences in our DFT code, 3 runs (93 atoms): 558 to 857 s each on 16 vCPUs (Intel Xeon)."]}